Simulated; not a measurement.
{"formula": "SrHo2CuO5", "space_group": "Pnma", "property": "magnetic ground state among collinear orders", "method": {"name": "r²SCAN", "program": "our DFT code", "known_error": "On insulators without a U in our tests, it told rightly whether a magnet has a net moment or is an antiferromagnet in 124 of 135, missed measured ordered moments by 0.4 μB on average, and gave an order to 9 of 22 that really have none. Its competing phases and elements may have used any of our builds. Put on one zero, their energies agreed within 0.13 meV per atom in nine of ten, but about one magnetic run in fifty ended in another state."}, "notes": ["The moments are spins alone, and a site's is that within a sphere whose radius is about 0.4 of its atom's shortest bond.", "A label such as O2 counts that element's sites, in the structure's order.", "Ho is calculated as trivalent, with its 4f electrons held in the core, so their moment and levels are left out. Its PAW file is pslibrary's, regenerated with an added f projector that was set by agreement with VASP."], "caution": "Some of these results are doubtful; see the notes after them.", "structure": {"cell": {"a": 11.938, "b": 5.574, "c": 7.05}, "sites": [["Sr", "4c", 0.0888, 0.25, 0.0789], ["Ho", "4c", 0.2126, 0.25, 0.615], ["Ho", "4c", 0.4264, 0.25, 0.8955], ["Cu", "4c", 0.3377, 0.25, 0.2816], ["O", "4c", 0.4045, 0.25, 0.5746], ["O", "8d", 0.0665, 0.5075, 0.6665], ["O", "8d", 0.2245, 0.0056, 0.351]], "relaxed_in": "r²SCAN", "starting_structure": "a measured one from the Crystallography Open Database"}, "values": {"magnetic_order_without_4f_moments": "antiferromagnetic", "kind_of_order_is_decided_in_this_method": true, "net_moment_without_4f_moments_μB_per_formula_unit": 0.0, "site_moments_without_4f_moments_μB": {"Cu": [0.63, -0.63], "O2": [0.08, -0.08], "O3": [0.09, -0.09]}, "list_of_orders": [{"order": "the ground state's order (spins opposed in half of the Cu–Cu pairs at 4.96 Å, half at 5.68 Å, none at 5.99 Å and all at 7.05 Å)", "energy_meV_per_magnetic_atom": -10.9}, {"order": "spins opposed in half of the Cu–Cu pairs at 4.96 Å, half at 5.68 Å, none at 5.99 Å and none at 7.05 Å", "energy_meV_per_magnetic_atom": -10.9}, {"order": "spins opposed in none of the Cu–Cu pairs at 4.96 Å, all at 5.68 Å, all at 5.99 Å and none at 7.05 Å", "energy_meV_per_magnetic_atom": -9.8}, {"order": "spins opposed in all of the Cu–Cu pairs at 4.96 Å, none at 5.68 Å, all at 5.99 Å and none at 7.05 Å", "energy_meV_per_magnetic_atom": -8.4}, {"order": "parallel spins", "energy_meV_per_magnetic_atom": 0}]}, "ground_state": {"method": "r²SCAN", "program": "our DFT code", "energy_above_hull_meV_per_atom": 28}, "notes_on_the_results": {"notes": ["By their coarse meshes of k-points, the list's energies can be several meV off.", "Spins are opposed in half of the Cu–Cu pairs at 4.96 Å and in all at 5.57 Å. The spins form alternating (011) layers, 4.4 Å apart.", "This is the lowest state found from 14 collinear starts. The list's distances and energies, per Cu, are from rougher runs with fewer k-points, on the structure relaxed from parallel spins. With the full k-points, and relaxed only where that promised a gain, this state lies 10.9 meV per Cu below parallel spins. Relaxing this order promised next to no gain, so its structure is the one to which the parallel start relaxed. The list leaves out further states, from −6.7 up.", "Without a U, the gap in r²SCAN of a compound with moments on an open d shell can be several times too narrow."]}}